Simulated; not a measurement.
{"formula": "Cr2TiSe6", "space_group": "C2/m", "property": "electric field gradients and quadrupole couplings", "method": {"name": "r²SCAN+rVV10", "program": "dft", "known_error": "In our tests on 74 crystals, none a known magnet or with a U, 83 quadrupole couplings lay typically 10% from the measured ones, but small ones can be far off, and in four salts with nearly degenerate d orbitals Fe's Mössbauer splittings were mostly 1.6 to 3 times too large."}, "notes": ["The gradients are for atoms at rest. Vzz is the tensor's principal value of largest size. A coupling is the size of eQVzz/h, for the isotope's tabulated quadrupole moment Q (Stone, IAEA, INDC(NDS)-0833, 2021). A site's number counts its element's sites in the structure's order.", "The gradients are those of the magnetic state, whose order, uneven filling of the orbitals or slight distortion can give a site a gradient or an asymmetry that the structure's symmetry forbids. Where it makes a site's atoms differ, the largest is given. An NQR line leaves out the hyperfine field of that order, which would split it.", "The remaining notes are on the crystal's structure and ground state.", "Without a U, r²SCAN+rVV10 can turn an insulating sulfide or selenide with moments into a metal, as r²SCAN did GaV₄S₈ in our tests, though most such metals had no gap in HSE06 either.", "r²SCAN+rVV10 can give a metal moments that are too large, or that the real one lacks, and can choose the wrong order."], "caution": "Some of these results are doubtful; see the notes after them.", "values": {"sites": {"Cr": {"Vzz_1e21_V_per_m2": -1.65, "asymmetry": 0.15, "isotope": "53Cr", "quadrupole_coupling_size_MHz": 5.99, "highest_NQR_line_MHz": 3.0}, "Ti": {"Vzz_1e21_V_per_m2": -2.71, "asymmetry": 0.28, "Vzz_axis": "at 52° to its shortest bond (to Se)", "isotope": "49Ti", "quadrupole_coupling_size_MHz": 16.2, "highest_NQR_line_MHz": 3.45}, "Se1": {"Vzz_1e21_V_per_m2": -7.54, "asymmetry": 0.21}, "Se2": {"Vzz_1e21_V_per_m2": -6.65, "asymmetry": 0.9}, "Se3": {"Vzz_1e21_V_per_m2": -6.87, "asymmetry": 0.61}}}, "structure": {"cell": {"a": 15.9, "b": 3.495, "c": 7.269, "beta": 107.3}, "sites": [["Cr", "4i", 0.3361, 0, 0.678], ["Ti", "2a", 0, 0, 0], ["Se", "4i", 0.1666, 0, 0.0806], ["Se", "4i", 0.1725, 0, 0.5742], ["Se", "4i", 0.4999, 0, 0.7471]], "relaxed_in": "r²SCAN+rVV10", "starting_structure": "a calculated one from the Alexandria database"}, "ground_state": {"method": "r²SCAN+rVV10", "program": "dft", "energy_above_hull_meV_per_atom": 44, "magnetic_order": "ferromagnetic"}, "notes_on_the_results": {"notes": ["At Cr, Se1, Se2 and Se3, a coarser mesh of k-points may change the gradient by up to a quarter, or by 0.04 × 10²¹ V/m² where it is small.", "Where the asymmetry is near 1, Vzz's sign and axis say little."]}, "run_times": {"this_property": ["r²SCAN+rVV10 single point with electric field gradients, 2 runs (9 atoms, spin-polarised): 90 s (972 k-points) and 2.8 min (2,304 k-points) on 16 vCPUs."]}}